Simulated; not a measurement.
{"formula": "CaCo2AsN", "space_group": "Cmcm", "property": "altermagnetism and spin splitting", "method": {"name": "r²SCAN", "program": "dft", "known_error": "Its classing of a given order agreed with a second analysis for all 137 antiferromagnets in our tests, so it is as sure as the calculated order and structure."}, "notes": ["In the calculated order, spins are opposed in all of the Co–Co pairs at 2.72 Å and in none at 2.78 Å. The real crystal's pattern can be another.", "The remaining notes are on the crystal's structure and ground state.", "r²SCAN can give a metal moments that are too large, or that the real one lacks, and can choose the wrong order."], "structure": {"cell": {"a": 3.655, "b": 10.924, "c": 6.816}, "sites": [["Ca", "4c", 0, 0.4594, 0.25], ["Co", "8f", 0, 0.1593, 0.0507], ["As", "4c", 0, 0.7328, 0.25], ["N", "4a", 0, 0, 0]], "relaxed_in": "r²SCAN", "starting_structure": "a calculated one, made by putting other elements into a structure from the Materials Project or the Crystallography Open Database and relaxing it with the learned potential PET-OMat"}, "values": {"is_altermagnet": false, "largest_spin_moment_within_a_sphere_μB": 1.25, "best_other_order_less_best_altermagnet_meV_per_magnetic_atom": -31}, "ground_state": {"method": "r²SCAN", "program": "dft", "energy_above_hull_meV_per_atom": 0, "magnetic_order": "antiferromagnetic"}, "notes_on_the_results": {"notes": ["It isn't an altermagnet, since a translation takes one spin's atoms to the other's, which makes the two spins' bands the same at every k-point. Of the orders that were searched, the best altermagnet lies 31 meV per Co higher. That compares the best order of each sort on the structure and k-points of the search's rougher runs, and so leaves out what each gains by relaxing."]}}